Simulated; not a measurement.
{"formula": "Mg2TaN3", "space_group": "Cmc2_1", "property": "surface energy and band edges", "of": {"face": "(1 1 0)", "termination": "MgN, with MgTaN at 1.62 Å beneath it as cut"}, "method": {"name": "r²SCAN on a slab, with HSE06 for the band edges that are marked so", "program": "dft", "known_error": "In our tests on ten faces, ionisation energies were on average 0.4 eV off in HSE06 and 0.8 in r²SCAN, and up to 1.1 and 1.7 too low (MgO), and seven faces' affinities 0.3 and 0.4 eV off on average, and up to 0.9 and 1.2; the surface energy is untested."}, "notes": ["The band edges are the crystal's own, and leave out the face's states in the gap.", "The cut parts a slightly buckled plane of atoms, and a face that ends in the whole plane can have very different values.", "The cut breaks 19.4 Mg–N (2.08 to 2.15 Å) bonds per nm², for the two new faces together.", "The slab is bare and stoichiometric. A learned potential (PET-OMat) chose its cut and starting positions, from which r²SCAN relaxed it, with its middle held. A reconstruction may have been missed.", "The values leave out spin–orbit coupling.", "The remaining notes are on the crystal's structure and ground state.", "The gap in r²SCAN is typically 20 to 30% too narrow, by our tests."], "structure": {"cell": {"a": 10.123, "b": 5.94, "c": 5.259}, "sites": [["Mg", "8b", 0.1696, 0.1612, 0], ["Ta", "4a", 0, 0.3321, 0.4995], ["N", "4a", 0, 0.3498, 0.876], ["N", "8b", 0.1557, 0.176, 0.3994]], "relaxed_in": "r²SCAN", "starting_structure": "a calculated one from the Materials Project", "slab": {"atoms": 36, "thickness_A": 15.4, "surface_cell": {"a": 5.26, "b": 5.87, "gamma": 90.0}}}, "values": {"surface_energy_J_per_m2": 2.31, "ionisation_energy_eV": 5.1, "electron_affinity_eV": 1.68, "ionisation_energy_hse06_eV": 5.56, "electron_affinity_hse06_eV": 1.39, "gap_at_face_eV": 1.72, "filled_surface_states_above_valence_top_eV": 0.61, "empty_surface_states_below_conduction_bottom_eV": 1.1, "tensile_surface_stress_averaged_over_directions_N_per_m": -1.2, "outer_atoms_move_out_from_slab_middle_A": {"N": 0.08, "Mg": -0.08}}, "ground_state": {"method": "r²SCAN", "program": "dft", "energy_above_hull_meV_per_atom": 53, "magnetic_order": "none"}, "notes_on_the_results": {"notes": ["Another cut of this face gives 2.24 J/m².", "The remaining notes are on the crystal's structure and ground state.", "The crystal lies 53 meV per atom above another structure of this formula, one built by analogy with a form of Mg₂NbN₃, in space group C2/m."]}, "run_times": {"this_property": ["The learned potential PET-OMat, first guess at the structure, which DFT may not use (12 atoms): 10 s on 4 vCPUs (AMD EPYC).", "The learned potential PET-OMat, screening and relaxations of candidate slabs, 3 runs (at most 128 atoms): from 90 s (1 face) to 5.2 min (12 faces) on 16 vCPUs, summing to 8.2 min.", "r²SCAN relaxation in a fixed cell, 2 runs (12 k-points, cell with vacuum): 34 s (48 atoms, 2 steps) and 69 s (36 atoms, 4 steps) on 4 vCPUs.", "r²SCAN relaxation in a fixed cell (48 atoms, 8 k-points, cell with vacuum, 6 steps): 48 s on 16 vCPUs (AMD EPYC).", "r²SCAN single point, 5 runs: from 11 s (12 atoms, 72 k-points) to 3.0 min (48 atoms, 8 k-points, cell with vacuum) on 4 vCPUs, summing to 5.9 min.", "r²SCAN single point with band energies (48 atoms, 16 k-points, bands at 28 k-points, cell with vacuum): 59 s on 16 vCPUs (AMD EPYC).", "r²SCAN single point with band energies (12 atoms, 48 k-points, bands at 1 k-point): 6 s on 4 vCPUs (AMD EPYC).", "HSE06 single point with band energies (12 atoms, 36 k-points, bands at 3 k-points): 12 s on 16 vCPUs (AMD EPYC).", "r²SCAN single point with band energies (12 atoms, 36 k-points, bands at 1 k-point): 8 s on 4 vCPUs (AMD EPYC).", "r²SCAN single point with band energies, 3 runs (cell with vacuum): from 32 s (36 atoms, 16 k-points, bands at 28 k-points) to 49 s (72 atoms, 8 k-points, bands at 18 k-points) on 16 vCPUs (AMD EPYC), summing to 1.9 min.", "r²SCAN single point, 7 runs: from 14 s (12 atoms, 80 k-points) to 36 s (48 atoms, 6 k-points, cell with vacuum) on 4 vCPUs (AMD EPYC), summing to 2.6 min.", "r²SCAN single point, 3 runs (cell with vacuum): from 15 s (36 atoms, 16 k-points) to 19 s (72 atoms, 8 k-points) on 16 vCPUs (AMD EPYC), summing to 51 s.", "HSE06 single point, 4 runs (cell with vacuum): from 29 s (24 atoms, 9 k-points) to 84 s (48 atoms, 6 k-points) on 16 vCPUs (AMD EPYC), summing to 3.1 min.", "r²SCAN relaxation in a fixed cell, 5 runs (cell with vacuum): from 11 s (24 atoms, 12 k-points, 5 steps) to 28 s (72 atoms, 8 k-points, 4 steps) on 16 vCPUs (AMD EPYC), summing to 96 s.", "Together these used 5.4 vCPU-hours.", "These runs were for 4 cuts of its faces together."]}}